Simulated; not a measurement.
{"formula": "WO3", "space_group": "P2_1/c", "property": "surface energy and band edges", "of": {"face": "(0 0 1)", "termination": "half a plane of O, with W2O3 at 1.66 Å, O at 1.78 Å, O at 2.01 Å, W2O3 at 2.13 Å, 4 O at 3.83 Å and W2O3 at 5.53 Å beneath it as cut"}, "method": {"name": "r²SCAN on a slab", "program": "dft"}, "notes": ["The cut leaves half of one plane on each side, and a face that ends in a whole plane can have very different values.", "The cut breaks 7.2 W–O (1.76 Å) bonds per nm², for the two new faces together.", "The slab is bare and stoichiometric. A learned potential (PET-OMat) chose its cut and starting positions, from which r²SCAN relaxed it.", "The values leave out spin–orbit coupling.", "The remaining notes are on the crystal's structure and ground state.", "The gap in r²SCAN is typically 20 to 30% too narrow, by our tests."], "caution": "Some of these results are doubtful; see the notes after them.", "structure": {"cell": {"a": 7.341, "b": 7.554, "c": 10.603, "beta": 133.12}, "sites": [["W", "4e", 0.0331, 0.0301, 0.2807], ["W", "4e", 0.4688, 0.5255, 0.7168], ["O", "4e", 0.0229, 0.2406, 0.7353], ["O", "4e", 0.2134, 0.0106, 0.9951], ["O", "4e", 0.2238, 0.0355, 0.5055], ["O", "4e", 0.2787, 0.5339, 0.2787], ["O", "4e", 0.2801, 0.5336, 0.7807], ["O", "4e", 0.5026, 0.7405, 0.2206]], "relaxed_in": "r²SCAN", "starting_structure": "a measured one from the Crystallography Open Database", "slab": {"atoms": 64, "thickness_A": 15.5, "surface_cell": {"a": 7.34, "b": 7.55, "gamma": 90.0}}}, "values": {"surface_energy_J_per_m2": null, "ionisation_energy_eV": null, "electron_affinity_eV": null}, "ground_state": {"method": "r²SCAN", "program": "dft", "energy_above_hull_meV_per_atom": 0, "magnetic_order": "none"}, "notes_on_the_results": {"notes": ["More than 3.5 Å below the face, neighbouring atoms move 0.6 Å against each other as the slab relaxes, so it may no longer be a piece of this crystal. So its figures are unreliable, and none is given as a value."], "on_the_method": {"known_error": "None applies, since it gives no value."}}, "run_times": {"this_property": ["The learned potential PET-OMat, first guess at the structure, which DFT may not use (32 atoms): 14 s on 4 vCPUs (AMD EPYC).", "The learned potential PET-OMat, screening and relaxations of candidate slabs, 3 runs (at most 128 atoms): from 3.6 min (1 face) to 18 min (12 faces) on 16 vCPUs, summing to 26 min.", "r²SCAN relaxation in a fixed cell, 5 runs (cell with vacuum): from 39 s (64 atoms, 6 k-points, 10 steps) to 95 s (96 atoms, 9 k-points, 9 steps) on 16 vCPUs (AMD EPYC), summing to 4.9 min.", "r²SCAN single point, 8 runs (cell with vacuum): from 15 s (64 atoms, 9 k-points) to 52 s (96 atoms, 9 k-points) on 16 vCPUs, summing to 3.8 min.", "r²SCAN single point, 3 runs (32 atoms): from 12 s (30 k-points) to 24 s (36 k-points) on 4 vCPUs, summing to 49 s.", "r²SCAN single point with band energies, 2 runs (96 atoms, cell with vacuum): 54 s (6 k-points, bands at 14 k-points) and 96 s (9 k-points, bands at 20 k-points) on 16 vCPUs (AMD EPYC).", "r²SCAN single point with band energies (32 atoms, 3×3×3 k-mesh, bands at 1 k-point): 19 s on 4 vCPUs (Intel Xeon).", "HSE06 single point (32 atoms, 3×3×3 k-mesh): 34 s on 16 vCPUs (Intel Xeon).", "HSE06 single point, 2 runs (64 atoms, 4 k-points, cell with vacuum): 31 to 74 min each on 16 vCPUs.", "Together these used 38 vCPU-hours.", "These runs were for 3 cuts of its faces together."]}}